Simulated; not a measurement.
{"formula": "Ni2RhCu", "space_group": "P4/mmm", "property": "magnetic moments under pressure", "method": {"name": "r²SCAN, from cells of slightly less and more volume with the shape and atoms relaxed, at 0 K", "program": "dft", "known_error": "In our tests of r²SCAN on three strongly magnetic metals, the net moment's fall with pressure was within 12% of the measured one in two of them, but three times too small in YFe₂, and in 29 crystals whose d ln m/d ln V was 1 or more, another meta-GGA found no magnetic order in half, and typically differed by a factor of two in the rest."}, "notes": ["The remaining notes are on the crystal's structure and ground state.", "r²SCAN can give a metal moments that are too large, or that the real one lacks, and can choose the wrong order."], "caution": "The crystal's structure or ground state is in some doubt; see the notes after the results.", "structure": {"cell": {"a": 2.599, "c": 6.926}, "sites": [["Ni", "2g", 0, 0, 0.2579], ["Rh", "1c", 0.5, 0.5, 0], ["Cu", "1d", 0.5, 0.5, 0.5]], "relaxed_in": "r²SCAN", "starting_structure": "a calculated one from the Alexandria database"}, "values": {"log_moment_slope_with_log_volume": 1.01, "hydrostatic_bulk_modulus_GPa": 208}, "ground_state": {"method": "r²SCAN", "program": "dft", "energy_above_hull_meV_per_atom": 41, "magnetic_order": "ferromagnetic", "kind_of_order_is_decided_in_this_method": false}, "notes_on_the_results": {"notes": ["With 2% less and more volume (steps of 0.02 in ln V), and the shape and atoms relaxed, in the same magnetic order, the pressure changes by +4.37 and −3.95 GPa, which is a bulk modulus of 208 GPa. Each 1% of volume changes a by 0.30% and c by 0.40%.", "The integral of the spin density's size, which is 0.68 μB per atom, changes by −1.99% when squeezed and by +2.04% when stretched, so d ln m/d ln V is 1.01. The net moment changes by −0.037 and +0.038 μB per formula unit.", "The remaining notes are on the crystal's structure and ground state.", "The magnetic order is undecided, since the lowest states are too close to rank with confidence.", "The ground state leaves out spin–orbit coupling, which is strong on Rh, and can change or remove the moments, and with them the order and any gap."]}, "run_times": {"this_property": ["r²SCAN relaxation in a fixed cell, 7 runs (4 atoms, 4,536 k-points, spin-polarised): from 7 s (1 step) to 31 s (3 steps) on 16 vCPUs, summing to 2.5 min."]}}